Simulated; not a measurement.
{"formula": "Rb4GeO4", "space_group": "P2_1/c", "property": "band gap under pressure", "method": {"name": "r²SCAN, from cells of slightly less and more volume with the shape and atoms relaxed, at 0 K", "program": "dft", "known_error": "In our tests of r²SCAN on nine mostly stiff crystals without moments, the gap's dE/d ln V was on average 1.0 eV from the measured one and its dE/dP 7 meV per GPa, though a soft crystal's error per GPa can be many times that."}, "notes": ["The remaining notes are on the crystal's structure and ground state.", "The gap in r²SCAN is typically 20 to 30% too narrow, by our tests."], "values": {"gap_slope_with_pressure_meV_per_GPa": 165, "gap_slope_with_log_volume_eV": -4.69, "least_direct_gap_slope_with_log_volume_eV": -4.6, "hydrostatic_bulk_modulus_GPa": 28.5}, "structure": {"cell": {"a": 11.042, "b": 6.768, "c": 10.847, "beta": 112.43}, "sites": [["Rb", "4e", 0.0698, 0.082, 0.2074], ["Rb", "4e", 0.1545, 0.6167, 0.0735], ["Rb", "4e", 0.3755, 0.6752, 0.8924], ["Rb", "4e", 0.4163, 0.1818, 0.7864], ["Ge", "4e", 0.2389, 0.1252, 0.986], ["O", "4e", 0.0876, 0.2268, 0.9755], ["O", "4e", 0.2105, 0.5086, 0.3365], ["O", "4e", 0.311, 0.5302, 0.6287], ["O", "4e", 0.3485, 0.1739, 0.5004]], "relaxed_in": "r²SCAN", "starting_structure": "a measured one from the Crystallography Open Database"}, "ground_state": {"method": "r²SCAN", "program": "dft", "energy_above_hull_meV_per_atom": 0, "band_gap_eV": 3.25, "magnetic_order": "none"}, "notes_on_the_results": {"notes": ["With 2% less and more volume (steps of 0.02 in ln V), and the shape and atoms relaxed, the pressure changes by +0.57 and −0.57 GPa, which is a bulk modulus of 28.5 GPa. Each 1% of volume changes a by 0.05%, b by 0.50% and c by 0.37%, and the angles too.", "The r²SCAN gap changes by +96 meV when squeezed and by −91 meV when stretched, so dE/d ln V is −4.69 eV and dE/dP is 164.6 meV per GPa.", "The least direct gap changes by +91 meV when squeezed and by −93 meV when stretched, so its dE/d ln V is −4.60 eV and its dE/dP is 161.3 meV per GPa."]}, "run_times": {"this_property": ["r²SCAN relaxation in a fixed cell, 9 runs (36 atoms, 54 k-points): from 29 s (3 steps) to 91 s (4 steps) on 16 vCPUs, summing to 7.7 min.", "r²SCAN single point with band energies, 3 runs (36 atoms, 18 k-points): from 17 s (bands at 26 k-points) to 28 s (bands at 27 k-points) on 16 vCPUs (Intel Xeon), summing to 63 s.", "Together these used 2.3 vCPU-hours."]}}